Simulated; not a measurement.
{"formula": "CuGaSe2", "space_group": "I-42d", "property": "an insulator's band gap by Slater's half-occupation idea, a semilocal stand-in for GW", "method": {"name": "the DFT-1/2 method, starting from the crystal as relaxed in r²SCAN", "program": "VASP 6.6.1; Quantum ESPRESSO 7.5 for the free atoms' tabulated potentials", "run_in": "PBEsol-1/2", "in_general": "Ferreira, Marques and Teles's method (2008) adds to PBEsol the change in an atom's potential on losing half an electron, cut off to give the widest gap. It is self-consistent, without spin–orbit coupling. Against Tran and Blaha's measured gaps (2017), ours average 0.3 eV too wide for 32 semiconductors (at worst 1.0), and too narrow for five wide-gap oxides (0.5), seven wide-gap halides (1.0), and copper(I) oxide and halides (0.9). Quantum ESPRESSO's atomic code gives that change in the potential, and VASP the levels. Our own scripts trim the change, add it to the PAW data, choose the shells and radii, and find the band edges.", "caveats": ["The compounds of copper(I) that we compared with measurement have much Cu d at the top too. On average the gaps of three halides and an oxide came out 0.9 eV too narrow, and those of six chalcopyrites with S, Se or Te 0.3 eV.", "Its base functional and its rule for d shells were kept here partly because the alternatives overshot measured gaps further, and this crystal may have been among those compared."]}, "notes": ["In plain PBEsol, the valence top's projection on the atoms' orbitals is 53% Cu d and 42% Se p. Half an electron was taken from each of Cu 3d and Se 4p."], "values": {"band_gap_in_PBEsol-1/2_in_eV": 1.2, "excess_of_the_least_direct_gap_over_the_band_gap_in_PBEsol-1/2_in_eV": 0}, "structure": {"cell": {"a": 5.608, "c": 11.097}, "sites": [["Cu", "4a", 0, 0, 0], ["Ga", "4b", 0, 0, 0.5], ["Se", "8d", 0.2464, 0.25, 0.125]], "relaxed_in": "r²SCAN", "starting_structure": "a measured one from the Crystallography Open Database"}, "notes_on_the_results": {"notes": ["Band gap in PBEsol-1/2, by VASP, on the structure that r²SCAN gave: 1.20 eV, direct, at Γ.", "The radii were scanned on a coarser k-mesh, where plain PBEsol gives a gap of 0.10 eV. With Cu 3d's potential cut off at 1.01, 1.19 and 1.39 Å, the gap is 1.15, 1.19 and 1.15 eV, against 0.41 without it, so 1.19 Å was taken. With Se 4p's potential cut off at 1.66, 1.95 and 2.28 Å, the gap is 1.08, 1.19 and 1.08 eV, against 0.55 without it, so 1.95 Å was taken.", "With the correction, the projection is 55% Cu d and 41% Se p at the valence top, and 41% Ga s, 31% Se s, 16% Se p and 10% Cu s at the conduction bottom. The compounds of copper(I) that we compared with measurement have much Cu d at the top too. On average the gaps of three halides and an oxide came out 0.9 eV too narrow, and those of six chalcopyrites with S, Se or Te 0.3 eV.", "Band gap in r²SCAN itself, by our DFT code in the ground state: 0.57 eV, direct, at Γ."]}, "run_times": {"this_calculation": ["VASP, PBEsol-1/2 ground state and band-edge search, with the coarser runs that choose the correction (8 atoms, 5×5×5 k-mesh): 1.9 min on 16 vCPUs (Intel Xeon)."]}}